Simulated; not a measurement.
{"material": "amorphous SiO₂/largely crystalline HfO₂ with an oxide layer of 75% Be and 25% Tb", "family": "dipole layers between amorphous silica and largely crystalline hafnia", "design": {"dopant": "Be", "codopant": "Tb", "share": 25}, "added_cations_1e14_per_cm2": {"Be": 5.44, "Tb": 1.81}, "method": "Learned potentials made this structure. NEP89 quenched the two films, and PET-MAD relaxed them, and then, with every mass set to 25 u, melted the middle of the stack at 5000 K, held it at 3200 K for 4.5 ps, cooled it to 1400 K in 9 ps and then to 100 K, and relaxed it. r²SCAN in our DFT code at 500 eV (PAW, Γ point, dipole correction) then relaxed it for up to 12 steps, towards 0.12 eV/Å. Atoms tagged 0 stayed where the potentials put them, and those tagged 2 moved as one body. The undoped stacks' and crystalline oxides' values were calculated beforehand in our DFT code, with the same PAW files. A threshold shift is the vacuum step of a blank, which is the same stack with a layer of HfO₂, less this stack's. The learned potential is poor for open 4f shells, so it melted Y in place of Tb, and only the DFT relaxation tells the two apart. There Tb is trivalent, with its 4f electrons held in the core, so their levels are left out of the gap.", "check_against_measurements": "This method missed its check: for six elements, differences between mean shifts were 0.32 V off, where 0.25 was allowed and predicting no change gives 0.44. That supports a large change's direction, and not its size. The other quantities are unchecked. No measured shift was compared for Be. No measured shift was compared for Tb.", "limits": "There is no silicon channel, gate metal or fixed charge, and the layer was put at the interface by hand. The potentials have no explicit long-range electrostatics. PET-MAD's energies favour large dipoles more than r²SCAN's do, so it probably exaggerates differences between layers. The slab's free faces can set its gap. The melt's height is fixed by an assumed volume for each oxide, which the added thickness mostly repeats.", "note": "This is one small glass. Its step scatters from glass to glass by 0.6 to 1.2 V, depending on the layer, so only the mean of many is a prediction. A state's shares are as our DFT code divides it among the atoms, and another division would give other shares.", "caution": "Some of these results are doubtful; see the notes after them.", "zero_of_the_shifts": "The blank only adds HfO₂ to HfO₂, which should shift nothing, yet its vacuum step lies 0.26 ± 0.05 V from that of the stack with no layer, for an unknown cause. So the zero of these shifts is unsure by about that much, and those from the blank were mostly more negative than the measured ones. This layer's mean shift is negative from the blank and positive from the stack with no layer, so the calculation doesn't show which way it moves a threshold.", "threshold_shift_of_all_cells_V": {"mean": -0.131, "standard_error": 0.073, "cells": 128, "mean_from_the_stack_with_no_layer": 0.133}, "r2SCAN": {"vacuum_step_hafnia_less_silica_eV": -2.47, "slab_gap_eV": 3.661, "highest_filled_state_shares": {"O": 0.95, "Si": 0.03, "Hf": 0.0, "Be": 0.02, "Tb": 0.0}, "lowest_empty_state_shares": {"O": 0.49, "Si": 0.01, "Hf": 0.45, "Be": 0.02, "Tb": 0.04}, "threshold_shift_V": 1.38, "largest_force_left_eV_per_angstrom": 0.103, "dopants": {"Be": {"effective_coordination_number": 2.97, "oxygen_bond_angstrom": 1.569, "share_of_its_oxygens_on_Si": 0.71, "share_of_its_oxygens_on_Hf": 0.59}, "Tb": {"effective_coordination_number": 4.99, "oxygen_bond_angstrom": 2.287, "share_of_its_oxygens_on_Si": 0.2, "share_of_its_oxygens_on_Hf": 0.9}}, "Si_O_Si_bridges": 38, "oxygens_on_one_Si": 20, "O_O_bonds": 0}, "structure_from_the_learned_potentials": {"cell_angstrom": [10.5, 10.5, 28.0], "elements": "O O O Si O O Si Si O O O O O O Si O O Si Si O O O Si O O Si Si Si Si O O O Si Si O O O O O O O O O Si O Si O O O O O O Si Si Si O Si O Si O Si O O Si O Si Si O O O O O O O Hf Hf O O O Hf O O O Hf O Hf Hf O O O O Hf O Hf O O Hf O Hf O Hf O O Hf O Hf O O O O O O Hf O O O O Hf Hf Hf O O O O O Hf O Hf O O O Hf Hf Hf O O Hf O Hf O O O O O O Be Be O O O O Be Be O O Be Be O Tb O Tb", "tags": "01010100010011000111100111110000001010000111001100110011100000001111001121211112211112222111111121111222212212222111221122211112121121122122112111111111111111111", "positions_angstrom": [[1.491, 1.993, 8.878], [0.974, 5.125, 11.949], [9.067, 2.102, 5.372], [4.289, 7.494, 12.092], [9.126, 8.83, 7.53], [3.594, 4.263, 13.098], [10.117, 4.784, 8.254], [3.852, 3.66, 6.541], [1.049, 8.034, 7.596], [4.351, 8.16, 10.634], [8.272, 7.332, 5.529], [5.706, 0.946, 8.099], [6.912, 2.134, 9.966], [0.412, 10.122, 8.996], [5.2, 6.271, 7.155], [8.322, 10.027, 5.334], [3.523, 3.583, 8.101], [0.467, 1.055, 9.724], [0.287, 5.894, 15.545], [1.818, 5.433, 15.085], [8.098, 0.909, 11.9], [2.605, 4.09, 5.628], [10.39, 8.672, 8.532], [1.172, 0.817, 11.214], [9.15, 6.209, 11.738], [5.462, 2.432, 10.797], [7.473, 9.968, 11.393], [9.92, 4.799, 11.423], [1.323, 4.971, 6.003], [8.034, 4.657, 5.726], [4.728, 7.453, 6.15], [4.507, 6.543, 8.603], [7.152, 0.854, 8.85], [3.943, 8.838, 6.445], [2.245, 6.996, 9.926], [4.949, 4.838, 6.451], [10.058, 4.712, 9.816], [9.481, 3.463, 7.55], [6.614, 1.457, 5.653], [8.233, 0.871, 7.631], [0.058, 4.29, 5.264], [7.341, 10.06, 9.775], [1.614, 2.664, 13.088], [3.547, 7.684, 9.25], [1.112, 4.947, 7.631], [1.286, 8.006, 5.984], [9.53, 1.69, 9.889], [4.152, 1.961, 9.986], [4.82, 10.1, 6.019], [6.773, 6.34, 7.416], [9.13, 3.456, 11.891], [10.071, 7.85, 9.903], [9.26, 3.594, 5.932], [5.319, 1.043, 6.508], [2.862, 2.82, 9.37], [5.32, 6.264, 12.416], [1.145, 1.135, 12.773], [9.29, 6.03, 7.614], [9.034, 8.709, 5.905], [0.013, 8.662, 5.256], [8.076, 6.075, 6.533], [2.578, 8.879, 5.595], [1.52, 6.485, 5.506], [8.101, 0.973, 6.008], [4.295, 8.47, 13.441], [5.151, 4.663, 12.658], [9.651, 7.734, 11.472], [0.232, 8.166, 12.638], [3.565, 8.89, 8.024], [4.25, 2.17, 6.112], [1.89, 10.462, 13.691], [5.472, 1.712, 12.253], [6.812, 5.48, 22.038], [6.225, 8.789, 16.803], [4.1, 5.717, 22.138], [4.657, 9.492, 18.438], [1.63, 7.33, 18.895], [1.711, 2.144, 16.153], [6.144, 0.325, 18.678], [4.217, 1.815, 22.177], [8.124, 0.366, 22.18], [6.082, 4.033, 13.891], [5.479, 3.228, 18.573], [5.686, 6.873, 16.848], [2.491, 3.783, 10.568], [6.882, 7.408, 21.352], [1.318, 3.673, 20.569], [5.178, 7.43, 22.571], [10.398, 3.598, 22.157], [2.801, 6.873, 12.507], [3.926, 3.901, 16.266], [10.407, 9.359, 14.235], [8.628, 10.498, 17.641], [7.287, 10.299, 16.048], [8.161, 1.494, 19.834], [8.869, 2.867, 17.029], [9.474, 9.188, 21.973], [4.499, 6.488, 15.362], [2.678, 3.49, 14.813], [7.401, 5.766, 16.943], [3.75, 2.71, 17.775], [7.94, 8.166, 22.744], [8.227, 6.29, 20.207], [9.09, 5.217, 21.732], [5.607, 2.064, 20.744], [0.788, 8.459, 17.583], [2.631, 2.224, 21.096], [4.81, 5.504, 20.323], [4.576, 7.492, 18.273], [2.246, 5.13, 21.575], [2.895, 0.107, 22.337], [8.399, 9.121, 20.263], [6.302, 3.986, 20.59], [7.89, 1.956, 14.318], [3.368, 9.786, 19.968], [2.201, 3.379, 18.741], [10.173, 6.877, 22.218], [4.09, 9.044, 21.807], [2.919, 7.291, 14.64], [2.622, 0.302, 15.635], [4.547, 3.765, 22.652], [5.408, 0.125, 22.298], [7.935, 3.404, 21.636], [7.755, 4.088, 19.09], [0.641, 10.171, 16.061], [7.254, 2.239, 18.151], [0.963, 10.184, 18.643], [9.301, 1.909, 21.514], [3.806, 1.726, 14.693], [0.122, 0.46, 22.125], [6.128, 9.538, 12.088], [5.774, 1.877, 14.162], [6.744, 0.224, 20.672], [8.889, 5.693, 18.381], [8.581, 9.437, 14.841], [2.793, 7.458, 22.033], [1.604, 0.328, 20.604], [9.406, 7.94, 18.105], [1.21, 6.935, 20.826], [5.715, 8.879, 20.404], [0.251, 1.916, 19.955], [10.437, 5.214, 20.039], [0.752, 8.904, 20.94], [0.606, 7.562, 15.426], [10.162, 0.815, 13.443], [1.912, 6.333, 11.282], [8.767, 9.251, 18.695], [5.521, 4.009, 11.214], [9.673, 5.201, 14.652], [8.498, 8.799, 11.77], [3.681, 0.602, 17.429], [5.466, 9.485, 13.393], [2.107, 3.907, 12.004], [2.891, 8.785, 16.014], [6.427, 1.732, 16.336], [8.594, 2.226, 10.947], [8.726, 1.365, 13.209], [10.453, 5.631, 17.105], [0.026, 1.438, 17.576], [5.845, 10.381, 14.564], [8.06, 3.971, 15.211]]}, "structure_after_r2SCAN": {"cell_angstrom": [10.5, 10.5, 28.0], "elements": "O O O Si O O Si Si O O O O O O Si O O Si Si O O O Si O O Si Si Si Si O O O Si Si O O O O O O O O O Si O Si O O O O O O Si Si Si O Si O Si O Si O O Si O Si Si O O O O O O O Hf Hf O O O Hf O O O Hf O Hf Hf O O O O Hf O Hf O O Hf O Hf O Hf O O Hf O Hf O O O O O O Hf O O O O Hf Hf Hf O O O O O Hf O Hf O O O Hf Hf Hf O O Hf O Hf O O O O O O Be Be O O O O Be Be O O Be Be O Tb O Tb", "tags": "01010100010011000111100111110000001010000111001100110011100000001111001121211112211112222111111121111222212212222111221122211112121121122122112111111111111111111", "positions_angstrom": [[1.491, 1.993, 8.878], [0.958, 5.242, 11.902], [9.067, 2.102, 5.372], [4.302, 7.668, 12.024], [9.126, 8.83, 7.53], [3.591, 4.417, 12.935], [10.117, 4.784, 8.254], [3.852, 3.66, 6.541], [1.049, 8.034, 7.596], [4.361, 8.309, 10.561], [8.272, 7.332, 5.529], [5.706, 0.946, 8.099], [6.912, 2.187, 9.909], [0.363, 10.137, 8.998], [5.2, 6.271, 7.155], [8.322, 10.027, 5.334], [3.523, 3.583, 8.101], [0.452, 1.075, 9.697], [0.311, 6.152, 15.379], [1.842, 5.703, 14.932], [8.058, 1.047, 11.869], [2.605, 4.09, 5.628], [10.39, 8.672, 8.532], [1.207, 0.836, 11.151], [9.104, 6.312, 11.726], [5.45, 2.51, 10.712], [7.548, 10.061, 11.41], [9.89, 4.9, 11.42], [1.323, 4.971, 6.003], [8.034, 4.657, 5.726], [4.728, 7.453, 6.15], [4.507, 6.543, 8.603], [7.152, 0.854, 8.85], [3.943, 8.838, 6.445], [2.264, 7.054, 9.918], [4.949, 4.838, 6.451], [10.003, 4.729, 9.822], [9.481, 3.463, 7.55], [6.614, 1.457, 5.653], [8.233, 0.871, 7.631], [0.058, 4.29, 5.264], [7.377, 10.087, 9.797], [1.588, 2.811, 12.95], [3.565, 7.717, 9.225], [1.112, 4.947, 7.631], [1.286, 8.006, 5.984], [9.547, 1.762, 9.911], [4.127, 1.976, 9.967], [4.82, 10.1, 6.019], [6.773, 6.34, 7.416], [9.078, 3.564, 11.942], [10.076, 7.849, 9.896], [9.26, 3.594, 5.932], [5.319, 1.043, 6.508], [2.842, 2.833, 9.344], [5.333, 6.422, 12.28], [1.158, 1.27, 12.67], [9.29, 6.03, 7.614], [9.034, 8.709, 5.905], [0.013, 8.662, 5.256], [8.076, 6.075, 6.533], [2.578, 8.879, 5.595], [1.52, 6.485, 5.506], [8.101, 0.973, 6.008], [4.276, 8.687, 13.343], [5.133, 4.821, 12.467], [9.704, 7.806, 11.467], [0.344, 8.165, 12.592], [3.565, 8.89, 8.024], [4.25, 2.17, 6.112], [1.889, 10.601, 13.587], [5.482, 1.824, 12.175], [6.884, 5.896, 21.796], [6.281, 9.214, 16.614], [4.172, 6.133, 21.896], [4.742, 9.86, 18.213], [1.743, 7.685, 18.67], [1.642, 2.426, 15.965], [6.161, 0.771, 18.473], [4.288, 2.23, 21.936], [8.196, 0.781, 21.938], [6.105, 4.216, 13.675], [5.52, 3.698, 18.364], [5.788, 7.288, 16.633], [2.447, 3.836, 10.49], [6.953, 7.823, 21.11], [1.39, 4.089, 20.327], [5.25, 7.846, 22.329], [10.47, 4.013, 21.916], [2.836, 7.018, 12.468], [3.975, 4.107, 15.97], [10.374, 9.521, 14.059], [8.638, 10.819, 17.421], [7.37, 10.716, 15.782], [8.241, 1.908, 19.577], [8.826, 3.176, 16.75], [9.546, 9.603, 21.731], [4.478, 6.802, 15.283], [2.599, 3.745, 14.643], [7.479, 6.159, 16.688], [3.849, 3.041, 17.567], [8.012, 8.581, 22.503], [8.299, 6.706, 19.965], [9.162, 5.632, 21.49], [5.679, 2.479, 20.503], [0.902, 8.824, 17.37], [2.702, 2.639, 20.854], [4.882, 5.92, 20.081], [4.727, 7.852, 18.098], [2.318, 5.545, 21.333], [2.966, 0.522, 22.095], [8.471, 9.536, 20.021], [6.374, 4.401, 20.348], [7.864, 1.988, 14.3], [3.433, 10.186, 19.735], [2.329, 3.767, 18.522], [10.245, 7.292, 21.976], [4.161, 9.46, 21.566], [2.896, 7.566, 14.549], [2.558, 0.587, 15.516], [4.619, 4.18, 22.41], [5.48, 0.54, 22.056], [8.007, 3.82, 21.394], [7.818, 4.49, 18.845], [0.567, 10.445, 15.863], [7.246, 2.65, 17.929], [1.049, 10.566, 18.412], [9.373, 2.325, 21.273], [3.696, 1.943, 14.488], [0.194, 0.875, 21.883], [6.254, 9.514, 12.113], [5.65, 2.143, 14.086], [6.816, 0.64, 20.43], [8.937, 6.099, 18.136], [8.557, 9.62, 14.673], [2.865, 7.873, 21.792], [1.675, 0.743, 20.362], [9.496, 8.282, 17.885], [1.282, 7.35, 20.584], [5.786, 9.294, 20.163], [0.32, 2.328, 19.714], [10.507, 5.622, 19.809], [0.824, 9.319, 20.699], [0.606, 7.814, 15.3], [10.164, 0.999, 13.32], [1.914, 6.466, 11.282], [8.82, 9.586, 18.448], [5.485, 4.114, 11.045], [9.72, 5.476, 14.449], [8.727, 9.038, 11.823], [3.716, 0.947, 17.225], [5.445, 9.706, 13.322], [2.078, 4.025, 11.9], [2.817, 9.067, 15.993], [6.313, 2.152, 16.172], [8.565, 2.318, 10.904], [8.728, 1.55, 13.133], [10.506, 5.832, 16.926], [-0.018, 1.779, 17.395], [5.765, 10.65, 14.462], [8.078, 4.212, 14.914]]}, "notes_on_the_results": {"known_limit": "Where our DFT code holds a lanthanide's 4f shell in the core, it uses pslibrary's PAW files with an added f projector. That projector was set by agreement with VASP, so a repeat in VASP isn't wholly independent. "}, "run_times": ["melt and quench of 2 cells with the learned potential PET-MAD, 64 runs (161 atoms): 2,638 to 6,477 s each on 4 vCPUs (AMD EPYC, Intel Xeon).", "r²SCAN relaxation in our DFT code, 128 runs (161 atoms): 132 to 972 s each on 16 vCPUs (AMD EPYC, Intel Xeon).", "HSE06 single point in our DFT code, 4 runs (161 atoms): 801 to 875 s each on 16 vCPUs (AMD EPYC, Intel Xeon)."]}